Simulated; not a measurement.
{"series": "Ions by the loss of acac from Ni(acac)X, in the gas", "what_changes": "the ligand X", "about": "These values are gathered from the members' own records, and the series may have further members that aren't given here. A pair of members is compared in the methods that have both. The methods disagree on it if two put it in opposite orders, each by more than any stated margin, and it's otherwise too close to tell if one is within that margin. Signs are counted likewise. A percentage is null where the mean size is within the margin. Agreement between methods doesn't show that they're right.", "quantities": [{"quantity": "the threshold at 0 K of dissociative attachment, with the electron on what is lost, in eV", "methods_and_checks": ["A threshold is the least energy that an electron has to bring for the parts at rest, with no barrier or resonance calculated, and a negative one means that the step gives out energy. Single points in PySCF, in a triple-zeta basis with diffuse functions (quadruple zeta for CCSD(T)), on ωB97X-D3(BJ) structures, with a shared spin–orbit shift and, unless the value is vertical, zero-point energy. A member may never have been made. Each ion has the lowest form that any start reached. Other isomers weren't searched for, and may lie lower. Thresholds of attachment aren't checked against measurements."], "members": [{"member": "e⁻ + NiH(acac) → NiH + acac⁻ (X = H)", "note": "In the reference determinant of B2GP-PLYP-D3(BJ), NiH is a mixture of spins (⟨S²⟩ is 1.41, against 0.75 for a pure doublet), which makes B2GP-PLYP-D3(BJ) less sure.", "ωB97M-V": 0.73, "PBE0-D3(BJ)": 0.87, "r²SCAN-D4": 1.14, "B2GP-PLYP-D3(BJ)": 1.22}, {"member": "e⁻ + NiF(acac) → NiF + acac⁻ (X = F)", "note": "In r²SCAN-D4, NiF slid away from the electronic state that it started in.", "ωB97M-V": 1.48, "PBE0-D3(BJ)": 1.67, "r²SCAN-D4": 1.83, "B2GP-PLYP-D3(BJ)": 1.21}, {"member": "e⁻ + Ni(OH)(acac) → Ni(OH) + acac⁻ (X = OH, hydroxo)", "note": "In the reference determinant of B2GP-PLYP-D3(BJ), Ni(OH) is a mixture of spins (⟨S²⟩ is 1.60, against 0.75 for a pure doublet), which makes B2GP-PLYP-D3(BJ) less sure. In B2GP-PLYP-D3(BJ), Ni(OH) slid away from the electronic state that it started in.", "ωB97M-V": 1.42, "PBE0-D3(BJ)": 1.5, "r²SCAN-D4": 1.69, "B2GP-PLYP-D3(BJ)": 1.89}, {"member": "e⁻ + Ni(acac)2 → Ni(acac) + acac⁻ (X = acac, acetylacetonato)", "note": "The methods disagree on the spin of Ni(acac)2: the triplet is lower in B2GP-PLYP-D3(BJ), by up to 0.16 eV. The relaxed Ni(acac)2 is taken as the singlet in every method. In ωB97M-V, Ni(acac)2 is a mixture of spins (⟨S²⟩ is 0.26, against 0.00 for a pure singlet), and no energy is corrected for that.", "ωB97M-V": 1.03, "PBE0-D3(BJ)": 1.05, "r²SCAN-D4": 1.4, "B2GP-PLYP-D3(BJ)": 0.44}], "agreement": {"margin": 0.05, "all methods": {"on_each_member's_sign": {"agree": 4, "disagree": 0}, "on_each_pair's_order": {"agree": 3, "disagree": 2, "too_close_to_tell": 1}}, "PBE0-D3(BJ) against ωB97M-V": {"on_each_member's_sign": {"agree": 4, "disagree": 0}, "on_each_pair's_order": {"agree": 6, "disagree": 0}, "mean_difference": 0.108, "mean_absolute_difference_as_percent_of_the_mean_size": 9.2, "mean_absolute_difference_in_changes_between_members_as_percent_of_their_mean_size": 21.6}, "r²SCAN-D4 against ωB97M-V": {"on_each_member's_sign": {"agree": 4, "disagree": 0}, "on_each_pair's_order": {"agree": 6, "disagree": 0}, "mean_difference": 0.35, "mean_absolute_difference_as_percent_of_the_mean_size": 30.0, "mean_absolute_difference_in_changes_between_members_as_percent_of_their_mean_size": 16.7}, "B2GP-PLYP-D3(BJ) against ωB97M-V": {"on_each_member's_sign": {"agree": 4, "disagree": 0}, "on_each_pair's_order": {"agree": 3, "disagree": 2, "too_close_to_tell": 1}, "mean_difference": 0.025, "mean_absolute_difference_as_percent_of_the_mean_size": 39.1, "mean_absolute_difference_in_changes_between_members_as_percent_of_their_mean_size": 150.8}}}, {"quantity": "the threshold at 0 K of dissociative ionisation, in eV", "methods_and_checks": ["A threshold is the least energy that an electron has to bring for the parts at rest, with no barrier or resonance calculated, and a negative one means that the step gives out energy. Single points in PySCF, in a triple-zeta basis with diffuse functions (quadruple zeta for CCSD(T)), on ωB97X-D3(BJ) structures, with a shared spin–orbit shift and, unless the value is vertical, zero-point energy. A member may never have been made. Each ion has the lowest form that any start reached. Other isomers weren't searched for, and may lie lower. The check that follows covers only the members that are marked as within it. On 16 measured thresholds of dissociative ionisation (of halomethanes, three hydrides and three carbonyls), ωB97M-V is off by a mean of 0.25 eV (2.1%), which passes the limit of 3% that was set beforehand, as do its trends."], "members": [{"member": "e⁻ + NiH(acac) → NiH⁺ + acac + 2 e⁻ (X = H)", "ωB97M-V": 12.03, "PBE0-D3(BJ)": 12.05, "r²SCAN-D4": 12.39, "B2GP-PLYP-D3(BJ)": 12.17}, {"member": "e⁻ + NiF(acac) → NiF⁺ + acac + 2 e⁻ (X = F)", "ωB97M-V": 13.41, "PBE0-D3(BJ)": 13.46, "r²SCAN-D4": 13.69, "B2GP-PLYP-D3(BJ)": 13.63}, {"member": "e⁻ + Ni(OH)(acac) → Ni(OH)⁺ + acac + 2 e⁻ (X = OH, hydroxo)", "ωB97M-V": 12.49, "PBE0-D3(BJ)": 12.49, "r²SCAN-D4": 12.71, "B2GP-PLYP-D3(BJ)": 12.76}, {"member": "e⁻ + Ni(acac)2 → Ni(acac)⁺ + acac + 2 e⁻ (X = acac, acetylacetonato)", "note": "The methods disagree on the spin of Ni(acac)2: the triplet is lower in B2GP-PLYP-D3(BJ), by up to 0.16 eV. The relaxed Ni(acac)2 is taken as the singlet in every method. In ωB97M-V, Ni(acac)2 is a mixture of spins (⟨S²⟩ is 0.26, against 0.00 for a pure singlet), and no energy is corrected for that.", "ωB97M-V": 10.98, "PBE0-D3(BJ)": 10.87, "r²SCAN-D4": 11.21, "B2GP-PLYP-D3(BJ)": 10.96}], "agreement": {"margin": 0.05, "all methods": {"on_each_member's_sign": {"agree": 4, "disagree": 0}, "on_each_pair's_order": {"agree": 6, "disagree": 0}}, "PBE0-D3(BJ) against ωB97M-V": {"on_each_member's_sign": {"agree": 4, "disagree": 0}, "on_each_pair's_order": {"agree": 6, "disagree": 0}, "mean_difference": -0.01, "mean_absolute_difference_as_percent_of_the_mean_size": 0.4, "mean_absolute_difference_in_changes_between_members_as_percent_of_their_mean_size": 6.5}, "r²SCAN-D4 against ωB97M-V": {"on_each_member's_sign": {"agree": 4, "disagree": 0}, "on_each_pair's_order": {"agree": 6, "disagree": 0}, "mean_difference": 0.273, "mean_absolute_difference_as_percent_of_the_mean_size": 2.2, "mean_absolute_difference_in_changes_between_members_as_percent_of_their_mean_size": 6.1}, "B2GP-PLYP-D3(BJ) against ωB97M-V": {"on_each_member's_sign": {"agree": 4, "disagree": 0}, "on_each_pair's_order": {"agree": 6, "disagree": 0}, "mean_difference": 0.153, "mean_absolute_difference_as_percent_of_the_mean_size": 1.3, "mean_absolute_difference_in_changes_between_members_as_percent_of_their_mean_size": 12.3}}}, {"quantity": "the threshold at 0 K of dissociative attachment, with the electron on what remains, in eV", "methods_and_checks": ["A threshold is the least energy that an electron has to bring for the parts at rest, with no barrier or resonance calculated, and a negative one means that the step gives out energy. Single points in PySCF, in a triple-zeta basis with diffuse functions (quadruple zeta for CCSD(T)), on ωB97X-D3(BJ) structures, with a shared spin–orbit shift and, unless the value is vertical, zero-point energy. A member may never have been made. Each ion has the lowest form that any start reached. Other isomers weren't searched for, and may lie lower. Thresholds of attachment aren't checked against measurements."], "members": [{"member": "e⁻ + NiH(acac) → NiH⁻ + acac (X = H)", "note": "The methods disagree on the spin of NiH⁻: the singlet is lower in B2GP-PLYP-D3(BJ), by up to 0.58 eV. The relaxed NiH⁻ is taken as the triplet in every method.", "ωB97M-V": 3.1, "PBE0-D3(BJ)": 3.08, "r²SCAN-D4": 3.24, "B2GP-PLYP-D3(BJ)": 3.65}, {"member": "e⁻ + NiF(acac) → NiF⁻ + acac (X = F)", "note": "The methods disagree on the spin of NiF⁻: the singlet is lower in B2GP-PLYP-D3(BJ), by up to 0.20 eV. The relaxed NiF⁻ is taken as the triplet in every method. In ωB97M-V, NiF⁻ slid away from the electronic state that it started in.", "ωB97M-V": 2.76, "PBE0-D3(BJ)": 2.83, "r²SCAN-D4": 2.9, "B2GP-PLYP-D3(BJ)": 3.06}, {"member": "e⁻ + Ni(OH)(acac) → Ni(OH)⁻ + acac (X = OH, hydroxo)", "note": "The methods disagree on the spin of Ni(OH)⁻: the singlet is lower in B2GP-PLYP-D3(BJ), by up to 0.42 eV. The relaxed Ni(OH)⁻ is taken as the triplet in every method.", "ωB97M-V": 3.15, "PBE0-D3(BJ)": 3.1, "r²SCAN-D4": 3.23, "B2GP-PLYP-D3(BJ)": 3.52}, {"member": "e⁻ + Ni(acac)2 → Ni(acac)⁻ + acac (X = acac, acetylacetonato)", "note": "The methods disagree on the spin of Ni(acac)2: the triplet is lower in B2GP-PLYP-D3(BJ), by up to 0.16 eV. The relaxed Ni(acac)2 is taken as the singlet in every method. In ωB97M-V, Ni(acac)2 is a mixture of spins (⟨S²⟩ is 0.26, against 0.00 for a pure singlet), and no energy is corrected for that.", "ωB97M-V": 3.51, "PBE0-D3(BJ)": 3.38, "r²SCAN-D4": 3.6, "B2GP-PLYP-D3(BJ)": 2.98}], "agreement": {"margin": 0.05, "all methods": {"on_each_member's_sign": {"agree": 4, "disagree": 0}, "on_each_pair's_order": {"agree": 2, "disagree": 3, "too_close_to_tell": 1}}, "PBE0-D3(BJ) against ωB97M-V": {"on_each_member's_sign": {"agree": 4, "disagree": 0}, "on_each_pair's_order": {"agree": 5, "disagree": 0, "too_close_to_tell": 1}, "mean_difference": -0.0325, "mean_absolute_difference_as_percent_of_the_mean_size": 2.2, "mean_absolute_difference_in_changes_between_members_as_percent_of_their_mean_size": 27.4}, "r²SCAN-D4 against ωB97M-V": {"on_each_member's_sign": {"agree": 4, "disagree": 0}, "on_each_pair's_order": {"agree": 5, "disagree": 0, "too_close_to_tell": 1}, "mean_difference": 0.113, "mean_absolute_difference_as_percent_of_the_mean_size": 3.6, "mean_absolute_difference_in_changes_between_members_as_percent_of_their_mean_size": 10.0}, "B2GP-PLYP-D3(BJ) against ωB97M-V": {"on_each_member's_sign": {"agree": 4, "disagree": 0}, "on_each_pair's_order": {"agree": 2, "disagree": 3, "too_close_to_tell": 1}, "mean_difference": 0.173, "mean_absolute_difference_as_percent_of_the_mean_size": 14.0, "mean_absolute_difference_in_changes_between_members_as_percent_of_their_mean_size": 143.9}}}]}